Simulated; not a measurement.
{"formula": "PbNpF6", "space_group": "Fm-3m", "property": "refractive index and optical absorption", "method": {"name": "r²SCAN by independent particles, moved to HSE06's gap, without excitons, local fields, phonons or spin–orbit coupling", "program": "dft", "known_error": "We have no test on magnets, and in our tests on 54 other crystals with direct gaps over 1.2 eV, it missed the refractive index measured below the gap by 3% on average."}, "notes": ["Spin–orbit coupling, which is left out, splits a partly filled f shell, and may change the gap and this spectrum markedly.", "The onsets share the error of HSE06's gap. We have no test on such magnets, and in our tests on four magnetic dioxides of actinides HSE06 missed the measured gap by 0.3 eV on average.", "The remaining notes are on the crystal's structure and ground state.", "A partly filled 5f shell has several states in r²SCAN, and a calculation can end in one that is up to 0.1 eV per atom above the lowest, with another gap and another ranking of the magnetic orders.", "The ground state's moments on neptunium are the spins alone, without the orbital moments that spin–orbit coupling brings. The real moments on neptunium, and their order, may be quite different, or they may vanish.", "r²SCAN puts the filled 5f levels of neptunium too high and the empty ones too low, so the real gap may be much wider than r²SCAN's, as it was by 1.5 to 2 eV in our tests of three dioxides.", "With spin–orbit coupling a gap in r²SCAN is usually too narrow, so it needn't be nearer the real one than the gap without.", "r²SCAN can choose the wrong magnetic order, or give one to a crystal that really has none."], "caution": "Some of these results are doubtful; see the notes after them.", "structure": {"cell": {"a": 9.242}, "sites": [["Pb", "4a", 0, 0, 0], ["Np", "4b", 0.5, 0.5, 0.5], ["F", "24e", 0.265, 0, 0]], "relaxed_in": "r²SCAN", "starting_structure": "a calculated one from the Alexandria database"}, "values": {"refractive_index_at_long_wavelengths": 1.46, "electronic_permittivity": 2.13, "refractive_index_at_589_nm": 1.47, "abbe_number": 50, "onset_of_direct_absorption_at_1_per_μm_eV": 6.36, "onset_above_band_gap_eV": 2.11, "onset_of_direct_absorption_at_10_per_μm_eV": 6.41, "direct_absorption_at_589_nm_per_μm": 0, "efficiency_of_an_ideal_solar_cell_0.5_μm_thick_by_direct_absorption_percent": 0.0}, "ground_state": {"method": "r²SCAN", "program": "dft", "energy_above_hull_meV_per_atom": 70, "magnetic_order": "ferromagnetic", "kind_of_order_is_decided_in_this_method": false}, "notes_on_the_results": {"notes": ["Every transition is moved up by 2.17 eV, which makes the least direct gap 4.27 eV, as in HSE06. That is also its band gap, to within 0.02 eV.", "The transition across r²SCAN's least direct gap, at L, is forbidden or nearly so: its Kane energy 2|p|²/m is under 0.01 eV. No transition at that point up to 3.0 eV higher has a mean Kane energy of 1 eV.", "Direct absorption that is under 1 per μm, but can still matter in a thick piece, begins at the least direct gap of 4.27 eV.", "Up to 11 eV, the mean ε₂, smoothed by 0.1 eV, has peaks of 1.4 at 6.6 eV, 1.1 at 7.5 eV, 0.55 at 8.2 eV and 3.5 at 9.6 eV.", "The shift exceeds the gap that it corrects, so the strength of the absorption near the edge is uncertain. Where that absorption is strong, the index is uncertain too, even at long wavelengths. In a magnet one shift for all transitions is crude, and those within an ion's own shell, which colour many such crystals, are missing. With Pb and Np, spin–orbit coupling could lower the edge by anything from almost nothing to about 1.2 eV, and no value from this spectrum is corrected for that. If p, d or f levels of Pb and Np form a band edge, spin–orbit coupling mixes them, which can brighten a weak or forbidden transition, though not one that parity forbids. r²SCAN misplaces the f levels of Np, so the transitions from or to them are unreliable.", "The remaining notes are on the crystal's structure and ground state.", "The magnetic order is undecided, since the orders that were compared may have ended in different structures or states."]}, "run_times": {"this_property": ["HSE06 single point, 2 runs (8 atoms, 4×4×4 k-mesh, spin-polarised): 31 to 32 s each on 16 vCPUs (Intel Xeon).", "PBEsol+U single point, 3 runs (8 atoms, 16 k-points, spin-polarised): 5 to 9 s each on 4 vCPUs (Intel Xeon), summing to 20 s.", "PBEsol+U search for the lowest filling of the orbitals (8 atoms, 16 k-points, spin-polarised, light settings): 44 s on 4 vCPUs (Intel Xeon).", "r²SCAN single point with independent-particle optics, 2 runs (8 atoms, 6×6×6 k-mesh, spin-polarised): 34 s (1 k-point for the optics, 27 empty bands) and 3.3 min (49 empty bands, k·p interpolation between the k-points) on 4 vCPUs (Intel Xeon).", "Together these used 37 vCPU-minutes."]}}